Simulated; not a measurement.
{"film": "amorphous Ga–Zn oxide (Ga:Zn = 1:1)", "defect": "one added H", "method": "Plane-wave PAW DFT in VASP 6.6.1, with the potentials In_d, Ga_d_GW, Zn, O and H, at 450 eV, in a periodic amorphous cell of about 72 metal atoms, made self-consistent at the one k-point (¼, ¼, ¼). Each run begins with a rough one in PBEsol, which in a charged cell gives a BRMIX warning, as it starts from neutral atoms. Every run is a single point at a structure that r²SCAN relaxed in our DFT code, in a cell that a learned potential had quenched. A defect's structure is a minimum from a search about one site. It needn't be the lowest there, nor its charge the stable one. The cell has one defect for about 100 O, and a uniform background cancels any charge. Its O are matched to the perfect film's by the least movement, which also names any vacant site, and a distance from the defect is from the nearest of that site and its H. r²SCAN and LAK are meta-GGAs, and HSE06 is a screened hybrid. A shift is a core electron's binding energy, as XPS sees it, less its element's mean in the perfect cell. An initial-state shift has no hole, and is that of the depth of r²SCAN's 1s level, for the metals too. A shift with the hole comes from the cost in total energy of taking an electron from one atom's O 1s, In 3d, Ga 2p or Zn 2p shell and out of the cell, while the valence electrons relax, without spin, and the atoms and the other core electrons are held. That cost less the 1s level's depth is set against its mean over eight O, or two atoms of that metal, drawn at random from the perfect cell, and the difference is added to the initial-state shift. A defect's cell is aligned with the perfect one on the levels of the half of the atoms that lie furthest from the defect. The atoms described are any hydroxyl's O, the nearest metal to any H on metal and, where electrons are trapped, the nearby metal or pair of metals whose spheres gain most s electrons in r²SCAN. Beside an H, those must also match the metals that hold the electrons in our DFT code. If that leaves no O or no metal, the most changed one is added, which is that within 4 Å whose 1s level the defect moves most, up or down. In, Ga and Zn count as bonded to O within 2.65, 2.35 and 2.5 Å, and to H within 2.45, 2.2 and 2.25, and H to O within 1.3.", "film's_making": "The film is modelled by 8 cubic, periodic and stoichiometric cells of 162 atoms, with no surface and no hydrogen of their own. A learned potential cooled each from a melt, at 10 K/ps from 1,900 to 700 K, at no pressure. r²SCAN relaxed the cells to zero pressure, though a cube keeps a shear stress of about 1 GPa, and aged them: it put a vacancy (neutral, and +2) or a proton at each O, or a hydride beside each metal atom, relaxed, undid that and relaxed again, and kept any form that was over 0.04 eV lower with no O–O or metal–metal bond. A wider search can still find lower ones. A sputtered or ALD film isn't made so, and its structure may differ.", "known_errors": "An initial-state shift can have the wrong sign beside a defect: in our first 450 or so defects, r²SCAN's hole added 0.4 to 1.0 eV at a hydroxyl, and took 0.3 to 1.0 eV from a metal with trapped electrons, 0.2 ± 0.1 from a hydride's metal and 0.1 ± 0.2 from an O beside a vacancy. Beside a charged defect that was alone, with no free carriers, the shifts would be roughly 0.2 eV higher for each positive charge and lower for each negative one, which can be 100% of them, and that isn't added. The few drawn atoms leave the zero of the shifts with a hole unsure by about 0.04 eV, or 8% of a shift of 0.5 eV. In five defects' cells, a cutoff of 600 eV or four k-points moved r²SCAN's shifts by at most 0.01 eV, or 2% of their mean size. Between gases, such shifts were within about 5% of those of PySCF with all electrons, though each metal had only two or three gases. No larger cell was tried, and no second code has repeated a film.", "lab_check": "Against hydroxyls' measured O 1s shifts in eight crystalline hydroxides and oxyhydroxides, r²SCAN's were 14% (0.16 eV) off on average, mostly too small, which passes our bar of 25%. LAK's and HSE06's were 12% off. In amorphous InGaZnO₄, ZnGa₂O₄ and ZnAl₂O₄, seven separations of O 1s from a metal's line, less the same in that metal's own oxide, were 92% (0.23 eV) off in r²SCAN, which misses that bar, though the sources themselves scatter by 0.1 to 0.3 eV. The shifts of metal–metal bonds in GaSe and InSe had the right sign and were 33% too small, but are too few for a test. No shift at a vacancy or a hydride was checked.", "series": "XPS shifts: added H atoms in amorphous Ga–Zn oxide (Ga:Zn = 1:1)", "cell": {"name": "cell 4, site 72", "atoms_with_no_defect": "Ga36 Zn36 O90", "side_Å": 12.64, "film's_density_g/cm³": 5.17}, "charge": "−1", "hydrogen_is": "a hydroxyl", "atoms_within_4_Å_of_the_defect_or_described_below,_by_their_numbers_in_this_cell,_xyz_in_Å": "H 162: 0.00 0.00 0.00; O 146: 0.29 0.93 0.10; O 111: 0.29 -1.68 0.13; Zn 68: 1.82 1.22 -1.06; Ga 30: -0.99 2.24 0.44; Ga 9: 1.43 -1.30 1.68; Zn 62: -1.31 -2.21 -0.90; O 96: -2.48 1.15 0.58; O 125: 2.31 -0.67 -1.68; Ga 19: 1.77 -2.28 -0.85; Ga 17: -2.99 -0.48 1.04; O 124: -0.15 -1.51 2.84; O 72: -0.23 -1.64 -2.76; O 99: -2.66 -1.01 -1.74; O 86: -2.41 -2.25 0.82; O 129: 0.99 1.78 -2.77; Zn 39: 1.09 -0.29 -3.40; O 130: -1.28 3.16 -1.14; O 117: 0.79 3.31 1.32; Ga 13: -1.69 -0.60 -3.25; O 101: 2.61 -2.57 0.77; O 105: 3.23 1.89 -0.03; Zn 56: 3.19 0.30 2.08; Ga 18: -1.33 -2.81 2.22; Ga 25: -0.90 0.01 3.84; O 93: -0.98 1.78 3.39", "about_this_form": ["Its H is bonded as at charge +1, and metals nearby trap the two further electrons. Except in Ga-rich films with no In, such forms nearly always lie over their site's form at +1 in HSE06, even with the Fermi level at the conduction edge.", "The film doesn't go back once this defect is undone, so its changes include a lasting rearrangement."], "atoms": [{"line": "O 1s of atom 146", "is": "a hydroxyl's O", "neighbours_(and_how_many_O_each_metal_has)": "Ga at 1.86 Å (5 O), Zn at 1.94 Å (4 O); H at 0.983 Å", "from_the_defect_Å": 0.98, "in_the_perfect_film": "Ga at 1.85 Å (4 O), Ga at 1.89 Å (5 O), Zn at 1.96 Å (4 O)", "moved_from_there_Å": 0.43, "initial-state_shift_in_r²SCAN_eV": 0.21, "of_which_the_change_from_the_perfect_film_eV": 0.37, "shift_with_the_hole_eV": {"r²SCAN": 0.83, "LAK": 0.96, "HSE06": 0.84}}, {"line": "Ga 2p of atom 9", "is": "a metal with a share of the trapped electrons", "neighbours": "O at 1.96, 1.97 and 1.97 Å; nearest metal Zn at 2.41 Å", "from_the_defect_Å": 2.56, "in_the_perfect_film": "O at 1.82, 1.85, 1.86 and 1.88 Å; nearest metal Ga at 3.07 Å", "moved_from_there_Å": 0.86, "s_electrons_gained_in_r²SCAN": 0.14, "initial-state_shift_in_r²SCAN_eV": 0.25, "of_which_the_change_from_the_perfect_film_eV": 0.3, "shift_with_the_hole_eV": {"r²SCAN": -0.12, "LAK": -0.12, "HSE06": -0.16}}, {"line": "Zn 2p of atom 56", "is": "a metal with a share of the trapped electrons", "neighbours": "O at 1.85 and 2.19 Å; nearest metal Ga at 2.41 Å", "from_the_defect_Å": 3.82, "in_the_perfect_film": "O at 1.87, 1.91, 2.00 and 2.28 Å; nearest metal Zn at 2.60 Å", "moved_from_there_Å": 0.44, "s_electrons_gained_in_r²SCAN": 0.1, "initial-state_shift_in_r²SCAN_eV": 0.88, "of_which_the_change_from_the_perfect_film_eV": 0.61, "shift_with_the_hole_eV": {"r²SCAN": 0.22, "LAK": 0.18, "HSE06": 0.16}}], "other_atoms_within_4_Å": {"columns": "the atom (and its neighbours), its distance from the defect in Å, its initial-state shift in r²SCAN, and the change in that from the perfect film, in eV", "rows": ["O 111 (Ga2Zn) 1.71 -0.30 -0.37", "Zn 68 (4 O) 2.43 -0.01 0.01", "Ga 30 (5 O) 2.49 -0.30 -0.01", "Zn 62 (5 O, was 4 O) 2.72 -0.12 -0.54", "O 96 (Ga2Zn) 2.80 -0.67 0.05", "O 125 (Ga2Zn2, was Ga2Zn) 2.93 0.35 0.12", "Ga 19 (4 O) 3.01 -0.26 -0.09", "Ga 17 (4 O) 3.20 0.22 0.00", "O 124 (Ga3) 3.22 0.48 -0.09", "O 72 (GaZn3, was Ga2Zn) 3.22 -0.05 -0.14", "O 99 (Ga2Zn) 3.34 0.00 -0.17", "O 86 (Ga2Zn2) 3.40 0.57 -0.14", "O 129 (GaZn3) 3.44 0.19 0.11", "Zn 39 (5 O, was 4 O) 3.59 0.39 0.12", "O 130 (Ga2Zn) 3.59 -0.15 0.15", "O 117 (Ga2Zn2) 3.65 -0.16 -0.21", "Ga 13 (5 O, was 4 O) 3.71 0.19 0.07", "O 101 (Ga2Zn, was GaZn2) 3.74 -0.47 -0.29", "O 105 (GaZn2, was GaZn3) 3.74 -0.36 -0.19", "Ga 18 (4 O) 3.82 0.15 -0.10", "Ga 25 (5 O) 3.95 0.06 0.00", "O 93 (Ga2Zn) 3.95 -0.55 -0.08"]}, "initial-state_shifts_in_r²SCAN_of_the_cell's_89_O_other_than_a_hydroxyl's": {"mean_change_from_the_perfect_film_of_the_13_within_4_Å_eV": -0.1, "greatest_eV": {"here": 1.14, "at_the_same_sites_in_the_perfect_film": 1.13}, "number_over_+0.8_eV": {"here": 2, "at_the_same_sites_in_the_perfect_film": 2}}, "rough_addition_to_the_shifts_beside_the_defect_if_it_were_alone,_with_no_background_or_free_carriers,_as_a_point_charge_in_the_film's_calculated_static_permittivity_eV": -0.25, "mean_seconds_for_one_hole_on_16_vCPUs,_with_the_last_two_starting_from_r²SCAN's_orbitals": {"the start in PBEsol": 243, "r²SCAN": 291, "LAK": 333, "HSE06": 3023}, "run_times": ["r²SCAN ground state, with core levels and field gradients, in VASP, 2 runs (162 to 163 atoms): 352 to 411 s each on 16 vCPUs (AMD EPYC).", "single points with a core hole in r²SCAN, then LAK, then HSE06, in VASP, 3 runs (163 atoms): 3,741 to 4,166 s each on 16 vCPUs (AMD EPYC, Intel Xeon).", "LAK ground state, with core levels and field gradients, in VASP (163 atoms): 484 s on 16 vCPUs (Intel Xeon).", "HSE06 ground state, with core levels and field gradients, in VASP (163 atoms): 2,684 s on 16 vCPUs (Intel Xeon)."]}